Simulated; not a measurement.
{"formula": "CoSnTeO6", "space_group": "P-31c", "property": "magnetic ordering temperature, exchange couplings and magnons", "method": {"name": "r²SCAN+U (U = 2.3 eV on Co) fit to collinear orders' energies, with a classical Monte Carlo", "program": "The DFT code and UppASD 6.0.2", "known_error": "On oxides and fluorides with a U it was mostly too low, and came within a quarter of the measured ordering temperature for 7 of 9 in our first test but only 1 of 11 in a second, where it gave 0.1 to 2 times the measured one, and it was far too high for a ferromagnetic iodide."}, "notes": ["These values belong to the calculated collinear order, which may well not be the real one, and another order would have others.", "The couplings are from the energies of collinear orders, with the relaxed crystal held. 11 runs were made, in cells of up to 36 atoms. The k-meshes have 24 to 48 points.", "The model leaves out anisotropy, which can hold a collinear order against a small gain.", "The Curie–Weiss temperature is much rougher than an ordering temperature, and can have the wrong sign where couplings compete.", "A coupling's neighbours are the number of such pairs that an atom of its first site has, on average.", "With the same couplings, quantum spins S would have mean-field and Curie–Weiss temperatures (S + 1)/S times as large as these classical ones.", "With a U the couplings and magnons may still be too strong. Classical spins order too low, which can hide that in the temperature.", "The values leave out spin–orbit coupling.", "The remaining notes are on the crystal's structure and ground state.", "In our tests on oxides, the gap in r²SCAN with a U missed measured ones by 0.5 eV on average, and was about as often too wide as too narrow.", "r²SCAN+U can choose the wrong magnetic order, or give one to a crystal that really has none."], "caution": "Some of these results are doubtful; see the notes after them.", "values": {"neel_temperature_K": null, "mean_field_temperature_K": null, "curie_weiss_temperature_K": -24, "model_keeps_the_order": false, "magnon_bandwidth_meV": null, "mean_spins_with_what_they_induce_μB": {"Co": 3.0}, "chief_couplings": [{"pair": "Co–Co", "distance_Å": 5.22, "neighbours": 6, "spins": "parallel", "J_meV": -0.08}, {"pair": "Co–Co", "distance_Å": 6.86, "neighbours": 6, "spins": "opposed", "J_meV": -0.96}]}, "structure": {"cell": {"a": 5.216, "c": 8.913}, "sites": [["Co", "2b", 0, 0, 0], ["Sn", "2c", "1/3", "2/3", 0.25], ["Te", "2d", "2/3", "1/3", 0.25], ["O", "12i", 0.0189, 0.3603, 0.631]], "relaxed_in": "r²SCAN+U (U = 2.3 eV on Co)", "starting_structure": "a calculated one from the Alexandria database"}, "ground_state": {"method": "r²SCAN+U", "program": "dft", "energy_above_hull_meV_per_atom": 63, "magnetic_order": "antiferromagnetic"}, "notes_on_the_results": {"notes": ["They are fitted to E = −Σ J e·e over pairs of unit vectors, so a positive J favours parallel spins. There are 4 couplings, out to 8.9 Å, which take in those of longer bonds. Of the couplings, 2 are too small to tell from none, and taken as none. The fit has no separate term for one bond within that reach. The fit misses the energies by 0.01 meV per spin, where those energies span 5.8 meV per spin.", "All of one atom's couplings add up to: Co +5.32 meV. In such a sum each counts as positive where it favours this order. In the model, parallel spins lie 5.8 meV per spin above this order, with the structure held.", "Cooled in UppASD, the model ends in a spiral or canted state, 0.34 meV per spin below this order. That gain is 11.5% of the cooled state's energy. In that state the Co–Co pairs at 5.22 Å that are parallel in this order have a mean cosine of −0.50.", "In a classical Monte Carlo (UppASD) the cooled state orders at 18 K, against 23 K in mean field. Since that state isn't the collinear order that was calculated, neither of its temperatures is given as a value."]}, "run_times": {"this_property": ["r²SCAN+U single point, 2 runs (18 atoms, 48 k-points, spin-polarised): 12 to 15 s each on 4 vCPUs (AMD EPYC).", "r²SCAN+U single point, 9 runs (36 atoms, spin-polarised): from 11 s (24 k-points) to 20 s (48 k-points) on 16 vCPUs (AMD EPYC), summing to 2.3 min.", "UppASD, classical Heisenberg Monte Carlo temperature scan with the model's ground state (2 spins and 12 couplings per cell, supercells of some thousands of spins): 26 s on 16 vCPUs (AMD EPYC).", "Together these used 46 vCPU-minutes."]}}